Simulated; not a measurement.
{"formula": "SrB2S4", "space_group": "P2_1/c", "property": "point defect", "of": {"defect": "S on B's site", "site": ["B", "4e", 0.2709, 0.7278, 0.8202]}, "method": {"name": "DD-RSH-CAM supercell at one k-point, with the atoms held where r²SCAN left them after a search in PBEsol, and corrected for its size", "program": "VASP 6.6.1, with our DFT code for the band gap and the permittivities, and pydefect 0.10.1 for the correction", "known_error": "This sort of defect wasn't checked systematically, but donors' levels deeper than 0.1 eV were 0.4 eV from measured ones on average, and anion vacancies' 0.2 eV."}, "notes": ["Only the nearest neighbours are listed, so longer bonds may be left out.", "The remaining notes are on the crystal's structure and ground state.", "The gap in r²SCAN is typically 20 to 30% too narrow, by our tests."], "caution": "Some of these results are doubtful; see the notes after them.", "values": {"host_band_gap_eV": 4.49, "stable_charges": [3, 2, 1, 0, -1, -3], "further_charges_may_be_stable": true, "transition_levels": [{"charges": "+3/+2", "above_valence_band_eV": 0.72, "below_conduction_band_eV": 3.76}, {"charges": "+2/+1", "above_valence_band_eV": 1.15, "below_conduction_band_eV": 3.34}, {"charges": "+1/0", "above_valence_band_eV": 1.19, "below_conduction_band_eV": 3.3}, {"charges": "0/-1", "above_valence_band_eV": 1.71, "below_conduction_band_eV": 2.78}, {"charges": "-1/-3", "above_valence_band_eV": 2.66, "below_conduction_band_eV": 1.82}]}, "structure": {"cell": {"a": 6.512, "b": 14.204, "c": 6.12, "beta": 109.98}, "sites": [["Sr", "4e", 0.1889, 0.1032, 0.3043], ["B", "4e", 0.2709, 0.7278, 0.8202], ["B", "4e", 0.4657, 0.5839, 0.5689], ["S", "4e", 0.0857, 0.7389, 0.0062], ["S", "4e", 0.2673, 0.0075, 0.8563], ["S", "4e", 0.3708, 0.5998, 0.8301], ["S", "4e", 0.4724, 0.1957, 0.0609]], "relaxed_in": "r²SCAN", "starting_structure": "a measured one from the Crystallography Open Database"}, "ground_state": {"method": "r²SCAN", "program": "our DFT code", "energy_above_hull_meV_per_atom": 0, "magnetic_order": "none"}, "notes_on_the_results": {"notes": ["Charges from +3 to −3 were calculated, in a supercell of 84 atoms whose images lie 10.3 Å apart. There, at one mean-value k-point, away from Γ, VASP relaxed 29 defect structures with PBEsol, and then, with r²SCAN, the best at each charge that the defect held. A relaxation stops, often at its first step in the second functional, once it is predicted to gain under 4 meV more in the first or 8 meV in the second, and that gain is counted. One that runs out of steps may have up to 50 meV left. The size correction (after Kumagai and Oba) uses a static permittivity of 8.4 to 10.9 by axis. Of two sites it is on the one that is lowest at a charge of +3, by 0.11 eV in PBEsol. Its other charges were started only there, and on another site its levels may differ.", "VASP then ran DD-RSH-CAM on eight of the defect's structures and on the perfect cell, with the atoms held. Those are the states that were stable in r²SCAN or might become so, and the hybrid hasn't tested any other charge. The valence-band top is the perfect cell's highest level, moved by r²SCAN's step from its k-point to the true top, and the gap of 4.5 eV is DD-RSH-CAM's by our DFT code. DD-RSH-CAM's share of exact exchange falls from 100% at short range to 21% at long range, which is the inverse of the crystal's electronic permittivity, and is half way between at 0.4 Å.", "As the Fermi level rises through the gap, the defect's charge seems to go from +3 to +2, then +1, then 0, then −1, then −3. (+3/+2) lies 0.72 eV above the valence-band top and 3.76 eV below the conduction-band bottom. (+2/+1) lies 1.15 eV above the valence-band top and 3.34 eV below the conduction-band bottom. (+1/0) lies 1.19 eV above the valence-band top and 3.30 eV below the conduction-band bottom. (0/−1) lies 1.71 eV above the valence-band top and 2.78 eV below the conduction-band bottom. (−1/−3) lies 2.66 eV above the valence-band top and 1.82 eV below the conduction-band bottom. It takes more than one electron at once (negative U), and there the charge −2 lies 0.15 eV higher.", "Counting from the valence-band top, the study from r²SCAN's energies, in HSE06's gap of 3.8 eV, has (+3/+2) at 0.29 eV; (+2/+1) at 0.58 eV; (+1/0) unsettled at 0.78 eV; (0/−1) at 1.50 eV; (−1/−3) at 2.18 eV. That puts (+3/+2) 3.54 eV, (+2/+1) 3.25 eV, (0/−1) 2.33 eV and (−1/−3) 1.65 eV below HSE06's conduction-band bottom. That study's energy at a charge of 0 isn't plain r²SCAN's, whose self-interaction tends to spread a carrier. The trapped hole's energy is taken from its orbital, as calculated in the same structure without that carrier.", "At a charge of +3, it has 3 S at 2.08 Å, where B had 4 S at 1.92 to 1.95 Å (of which 1 S is now 3.26 Å away), and one S atom has moved 1.6 Å away from the defect's site, and two S have formed a bond of 2.08 Å. At a charge of +2, with one unpaired electron and 84% of the atoms' spin on two S, it has 2 S at 2.05 Å, where B had 4 S at 1.92 to 1.95 Å (of which 2 S are now 2.61 to 3.09 Å away), and lies 0.3 Å off the site, and one S atom has moved 1.5 Å away from the defect's site, and two S have formed a bond of 2.09 Å. At a charge of +1, it has 3 S at 2.11 to 2.15 Å, where B had 4 S at 1.92 to 1.95 Å (of which 1 S is now 2.66 Å away). At a charge of 0, with one unpaired electron and 82% of the atoms' spin on two S, it has 1 B at 1.92 Å and 1 S at 2.06 Å, where B had 4 S at 1.92 to 1.95 Å (of which 3 S are now 2.65 to 2.93 Å away), and lies 0.9 Å off the site, and one S atom has moved 1.7 Å away from the defect's site, and two S have formed a bond of 2.04 Å. At a charge of −1, it has 1 B at 1.88 Å and 1 S at 2.08 Å, where B had 4 S at 1.92 to 1.95 Å (of which 3 S are now 2.73 to 3.23 Å away), and lies 1.3 Å off the site, and one S atom has moved 2.0 Å away from the defect's site, and two S have formed a bond of 2.03 Å.", "With self-interaction taken out, the study in r²SCAN traps a hole 1.50 eV from the valence-band top, at a charge of 0. Methods can differ by half an eV or more on such a carrier, even on one structure.", "The study in r²SCAN has these doubts, which the hybrid hasn't tested. A separate search, for the crystal's doping limits, found this defect lower, with a formation energy at the valence-band top of 1.58 eV at a charge of +1, though perhaps on another site. So a stable charge or a level may be missing or wrong here.", "The charge +1 is stable by only 0.02 eV, which is within this method's error, so it may not be stable at all."]}, "run_times": {"this_property": ["Our DFT code, r²SCAN DFPT permittivity and Born charges with their ground state (28 atoms, 20 k-points, 80-point k-mesh for the density and further k-points of its own for the field's response): 1.7 min on 16 vCPUs (AMD EPYC).", "Our DFT code, RPA@r²SCAN dielectric matrix at one q-point with its ground state (28 atoms, 3 k-points, 2,219 empty bands, 100 eV screening cutoff): 81 s on 16 vCPUs (AMD EPYC).", "Our DFT code, DD-RSH-CAM single point (28 atoms, 12 k-points): 77 s on 16 vCPUs (Intel Xeon 6975P-C).", "Our DFT code, DD-RSH-CAM's screened stand-in single point with band energies (28 atoms, 12 k-points, bands at 1 k-point): 2.4 min on 16 vCPUs (AMD EPYC).", "Our DFT code, r²SCAN single point (28 atoms, 20 k-points): 17 s on 4 vCPUs (AMD EPYC).", "Our DFT code, HSE06 single point with band energies (28 atoms, 12 k-points, bands at 1 k-point): 1.8 min on 16 vCPUs (AMD EPYC).", "Our DFT code, r²SCAN single point with band energies (28 atoms, 40 k-points, bands at 4 k-points): 12 s on 16 vCPUs (AMD EPYC).", "Our DFT code, r²SCAN DFPT Γ-point phonons, permittivity and Born charges with their ground state (28 atoms, 20 k-points, 80-point k-mesh for the density and further k-points of its own for the field's response): 2.5 min on 16 vCPUs (AMD EPYC).", "pydefect, finite-size charge corrections, 46 runs: 2 to 4 s each on 4 vCPUs, summing to 2.3 min.", "Its runs, timed or not, include those on the perfect crystal, and the semilocal search for the defect's structures."]}}